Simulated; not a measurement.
{"series": "Loss of Cl from MCl3(OH) as a radical, in the gas", "what_changes": "the central atom, M", "about": "These values are gathered from the members' own records, and the series may have further members that aren't given here. A pair of members is compared in the methods that have both. The methods disagree on it if two put it in opposite orders, each by more than any stated margin, and it's otherwise too close to tell if one is within that margin. Signs are counted likewise. A percentage is null where the mean size is within the margin. Agreement between methods doesn't show that they're right.", "quantities": [{"quantity": "the reaction's enthalpy at 298 K, in kJ/mol", "methods_and_checks": [{"for": ["TiCl3(OH)", "HfCl3(OH)"], "about": "Single points, in Gaussian bases, on PBE0-D3(BJ) structures, with shared vibrational and spin–orbit terms. CCSD(T) is in a triple-zeta basis, with MP2's correction to quadruple zeta. A member may never have been made. The check that follows covers only the members that are marked as within it. On 30 measured transition metals' bond enthalpies (nearly all to F, Cl or methyl, and none of them to Zr or Hf), ωB97M-V is off by a mean of 18 kJ/mol (4.8%), and passes the marks that were set beforehand."}, {"for": ["SiCl3(OH)", "GeCl3(OH)", "SnCl3(OH)"], "about": "Single points, in Gaussian bases, on PBE0-D3(BJ) structures, with shared vibrational and spin–orbit terms. CCSD(T) is in a triple-zeta basis, with MP2's correction to quadruple zeta. A member may never have been made. The check that follows covers only the members that are marked as within it. On 36 measured main-group bond enthalpies (nearly all to H, halogens or alkyls, and none of them to Ga or In), ωB97M-V is off by a mean of 10 kJ/mol (3.1%), and passes the marks that were set beforehand."}], "members": [{"member": "TiCl3(OH)", "note": "It's within the check.", "ωB97M-V": 360.8, "PBE0-D3(BJ)": 376.8, "r²SCAN-D4": 411.7, "ωB97M(2)": 381.0, "CCSD(T)": 377.8}, {"member": "HfCl3(OH)", "ωB97M-V": 508.5, "PBE0-D3(BJ)": 502.5, "r²SCAN-D4": 508.0, "ωB97M(2)": 505.7, "CCSD(T)": 505.2}, {"member": "SiCl3(OH)", "note": "It's within the check.", "ωB97M-V": 474.7, "PBE0-D3(BJ)": 456.0, "r²SCAN-D4": 454.3, "ωB97M(2)": 469.8, "CCSD(T)": 464.6}, {"member": "GeCl3(OH)", "note": "It's within the check.", "ωB97M-V": 376.1, "PBE0-D3(BJ)": 371.7, "r²SCAN-D4": 368.4, "ωB97M(2)": 382.7, "CCSD(T)": 380.8}, {"member": "SnCl3(OH)", "note": "It's within the check.", "ωB97M-V": 353.1, "PBE0-D3(BJ)": 345.8, "r²SCAN-D4": 343.5, "ωB97M(2)": 355.7, "CCSD(T)": 350.8}], "agreement": {"margin": 4.0, "all methods": {"on_each_member's_sign": {"agree": 5, "disagree": 0}, "on_each_pair's_order": {"agree": 9, "disagree": 1}}, "PBE0-D3(BJ) against ωB97M-V": {"on_each_member's_sign": {"agree": 5, "disagree": 0}, "on_each_pair's_order": {"agree": 9, "disagree": 1}, "mean_difference": -4.08, "mean_absolute_difference_as_percent_of_the_mean_size": 2.5, "mean_absolute_difference_in_changes_between_members_as_percent_of_their_mean_size": 17.0}, "r²SCAN-D4 against ωB97M-V": {"on_each_member's_sign": {"agree": 5, "disagree": 0}, "on_each_pair's_order": {"agree": 9, "disagree": 1}, "mean_difference": 2.54, "mean_absolute_difference_as_percent_of_the_mean_size": 4.3, "mean_absolute_difference_in_changes_between_members_as_percent_of_their_mean_size": 35.7}, "ωB97M(2) against ωB97M-V": {"on_each_member's_sign": {"agree": 5, "disagree": 0}, "on_each_pair's_order": {"agree": 9, "disagree": 0, "too_close_to_tell": 1}, "mean_difference": 4.34, "mean_absolute_difference_as_percent_of_the_mean_size": 1.8, "mean_absolute_difference_in_changes_between_members_as_percent_of_their_mean_size": 14.0}, "CCSD(T) against ωB97M-V": {"on_each_member's_sign": {"agree": 5, "disagree": 0}, "on_each_pair's_order": {"agree": 9, "disagree": 0, "too_close_to_tell": 1}, "mean_difference": 1.2, "mean_absolute_difference_as_percent_of_the_mean_size": 1.8, "mean_absolute_difference_in_changes_between_members_as_percent_of_their_mean_size": 14.6}}}, {"quantity": "the length of the bond that breaks, in Å", "methods_and_checks": ["Relaxed in PBE0-D3(BJ), in the DFT code. On 33 measured gas-phase bond lengths, PBE0-D3(BJ) is off by a mean of 0.009 Å (0.5%), and passes the marks that were set beforehand."], "members": [{"member": "TiCl3(OH)", "PBE0-D3(BJ)": 2.18}, {"member": "HfCl3(OH)", "PBE0-D3(BJ)": 2.321}, {"member": "SiCl3(OH)", "PBE0-D3(BJ)": 2.031}, {"member": "GeCl3(OH)", "PBE0-D3(BJ)": 2.121}, {"member": "SnCl3(OH)", "PBE0-D3(BJ)": 2.3}]}]}